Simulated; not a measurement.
{"formula": "La4NiZn", "space_group": "P2_1/m", "property": "Bader charges", "method": {"name": "r²SCAN, with Bader's analysis of the density", "program": "our DFT code", "known_error": "In our tests on over 100 crystals, our DFT code's and VASP's mean charges of an element differed by 0.01 e in the median, and by about 0.3 e at most, in perchlorates, where our DFT code's match a calculation with all the electrons."}, "notes": ["Sites are numbered by element in the order of the structure's list, and are given only where an element's atoms differ by 0.05 e or more.", "A Bader charge is not an oxidation state: in a salt it's usually smaller, and in an alloy it also counts how the atoms share the space.", "Our own script averages the atoms' charges, and gives any maximum of the density on a bond between two like atoms of a non-metal or metalloid to those atoms."], "caution": "Some of these results are doubtful; see the notes after them.", "structure": {"cell": {"a": 6.479, "b": 7.191, "c": 8.157, "beta": 108.78}, "sites": [["La", "2e", 0.0612, 0.25, 0.4165], ["La", "2e", 0.0765, 0.25, 0.8742], ["La", "4f", 0.4826, 0.0023, 0.27], ["Ni", "2e", 0.7124, 0.25, 0.5519], ["Zn", "2e", 0.7126, 0.25, 0.0565]], "relaxed_in": "r²SCAN", "starting_structure": "a calculated one from the Alexandria database"}, "values": {"mean_charges_e": null}, "ground_state": {"method": "r²SCAN", "program": "our DFT code", "energy_above_hull_meV_per_atom": 56, "magnetic_order": "ferromagnetic"}, "notes_on_the_results": {"notes": ["A run for this analysis departs from the ground state's: a moment differs by 0.70 μB. So one of the two isn't converged, or they are in different states. For that reason its figures, which follow, don't count as the crystal's values.", "Bader charges, in e, as each element's mean: La +0.78, Ni −1.69 and Zn −1.43.", "Where an element's atoms differ, their charges by site are: La1 +0.80, La2 +0.89 and La3 +0.72.", "The atoms' regions have mean volumes, in Å³, of: La 30.1, Ni 26.7 and Zn 32.7.", "The remaining notes are on the crystal's structure and ground state.", "DFT often gives a metal weak moments that the real one lacks, so this one's may not be real."]}, "run_times": {"this_property": ["Our DFT code, r²SCAN single point with Bader charges, 2 runs (12 atoms, 252 k-points, spin-polarised): 6.0 to 18 min each on 16 vCPUs (Intel Xeon)."]}}